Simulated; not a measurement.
{"formula": "Tl2Bi2US6", "space_group": "C2/m", "property": "refractive index and optical absorption", "method": {"name": "r²SCAN+rVV10 by independent particles, moved to HSE06's gap, without excitons, local fields, phonons or spin–orbit coupling", "program": "dft", "known_error": "In our test on PbTe, whose gap spin–orbit coupling nearly closes, this method falsely made it a solar cell of 28% efficiency."}, "notes": ["Spin–orbit coupling, which is left out, splits a partly filled f shell, and may change the gap and this spectrum markedly.", "The onsets share the error of HSE06's gap. We have no test on such magnets, and in our tests on four magnetic dioxides of actinides HSE06 missed the measured gap by 0.3 eV on average.", "The remaining notes are on the crystal's structure and ground state.", "A partly filled 5f shell has several states in r²SCAN, and a calculation can end in one that is up to 0.1 eV per atom above the lowest, with another gap and another ranking of the magnetic orders.", "The ground state's moments on uranium are the spins alone, without the orbital moments that spin–orbit coupling brings. The real moments on uranium, and their order, may be quite different, or they may vanish.", "r²SCAN puts the filled 5f levels of uranium too high and the empty ones too low, so the real gap may be much wider than r²SCAN's.", "The ground state's two gaps alone don't show whether spin–orbit coupling has inverted the bands.", "With spin–orbit coupling a gap in r²SCAN+rVV10 is usually too narrow, unless the bands are inverted, so it needn't be nearer the real one than the gap without.", "r²SCAN+rVV10 can choose the wrong magnetic order, or give one to a crystal that really has none."], "caution": "Some of these results are doubtful; see the notes after them.", "structure": {"cell": {"a": 7.04, "b": 12.177, "c": 7.763, "beta": 108}, "sites": [["Tl", "4g", 0, 0.1692, 0], ["Bi", "4h", 0, 0.3323, 0.5], ["U", "2c", 0, 0, 0.5], ["S", "4i", 0.2509, 0, 0.2948], ["S", "8j", 0.2311, 0.1614, 0.7047]], "relaxed_in": "r²SCAN+rVV10", "starting_structure": "a calculated one from the Alexandria database"}, "values": {"refractive_index_at_long_wavelengths": 2.73, "electronic_permittivity": 7.48, "refractive_index_at_589_nm": 2.96, "refractive_index_at_589_nm_by_polarisation": {"at 31° from c": 2.84, "along b": 3.0, "at 13° from a": 3.03}, "birefringence_at_long_wavelengths": 0.143, "birefringence_at_589_nm": 0.187, "abbe_number": null, "onset_of_direct_absorption_at_1_per_μm_eV": 2.31, "onset_above_band_gap_eV": 0.16, "onset_of_direct_absorption_at_10_per_μm_eV": 3.58, "direct_absorption_at_589_nm_per_μm": 0, "efficiency_of_an_ideal_solar_cell_0.5_μm_thick_by_direct_absorption_percent": 9.9}, "ground_state": {"method": "r²SCAN+rVV10", "program": "dft", "energy_above_hull_meV_per_atom": 28, "magnetic_order": "antiferromagnetic", "kind_of_order_is_decided_in_this_method": false}, "notes_on_the_results": {"notes": ["Spin–orbit coupling takes much of r²SCAN+rVV10's gap, so this spectrum, which lacks it, may be far from the real one.", "Every transition is moved up by 1.23 eV, which makes the least direct gap 2.24 eV, as in HSE06. The band gap in HSE06 is 2.15 eV, and without phonons nothing is absorbed between the two.", "The transition across r²SCAN+rVV10's least direct gap is forbidden or nearly so: its Kane energy 2|p|²/m is under 0.01 eV. The first transition at that point whose mean Kane energy is 1 eV or more lies 1.71 eV higher.", "Some polarisation reaches 1 per μm at 2.30 eV, but from 2.42 to 2.64 eV none does, and only at 2.68 eV do they all. The first polarisation lies along b and the last at 5° from c, 90° apart. In between, the strongest absorption falls back to 0.03 per μm, at 2.52 eV.", "Up to 9 eV, the mean ε₂, smoothed by 0.1 eV, has a peak of 19 at 5.2 eV.", "The mean index rises by 0.1948 from 656 to 486 nm, for an Abbe number of 10.1, which doesn't count, since the crystal absorbs at or near those wavelengths.", "Sunlight (AM1.5G) offers 11.5 mA/cm² above the band gap of 2.15 eV, of which a film 500 nm thick on a mirror, with no reflection at its front, absorbs 5.8 by direct transitions. With only the radiative loss of a perfect absorber with that gap, a film's efficiency would be 9.9%. That is as uncertain as the absorption near the edge.", "The shift exceeds the gap that it corrects, so the strength of the absorption near the edge is uncertain. Where that absorption is strong, the index is uncertain too, even at long wavelengths. In a magnet one shift for all transitions is crude, and those within an ion's own shell, which colour many such crystals, are missing. With Tl, Bi and uranium, spin–orbit coupling could lower the edge by anything from almost nothing to about 1.2 eV, and no value from this spectrum is corrected for that. If p, d or f levels of Tl, Bi and uranium form a band edge, spin–orbit coupling mixes them, which can brighten a weak or forbidden transition, though not one that parity forbids, and can shrink the spread between polarisations. r²SCAN+rVV10 misplaces the f levels of uranium, so the transitions from or to them are unreliable.", "A weaker band lies below the main absorption, and the onset at 1 per μm may be either's.", "The remaining notes are on the crystal's structure and ground state.", "The magnetic order is undecided, since the lowest states are too close to rank with confidence. The spins lie 7.0 Å or more apart and hardly couple, so they would be paramagnetic at all but the lowest temperatures.", "The gap depends on the order: in r²SCAN+rVV10 and on the same k-points, another state, with a net moment of 2.0 μB per formula unit, has a gap that is 0.07 eV narrower."]}, "run_times": {"this_property": ["HSE06 single point with band energies, 2 runs (22 atoms, 12 k-points, bands at 7 k-points, spin-polarised): 23 to 26 min each on 32 vCPUs (Intel Xeon).", "PBEsol+U single point, 3 runs (22 atoms, 4 k-points, spin-polarised): 28 s to 5.0 min each on 4 vCPUs (Intel Xeon), summing to 7.1 min.", "PBEsol+U search for the lowest filling of the orbitals (22 atoms, 4 k-points, spin-polarised, light settings): 9.0 min on 4 vCPUs (Intel Xeon).", "r²SCAN+rVV10 single point with independent-particle optics, 2 runs (22 atoms, 80 k-points, spin-polarised): 4.5 min (1 k-point for the optics, 59 empty bands) and 32 min (136 empty bands, k·p interpolation between the k-points) on 16 vCPUs (Intel Xeon).", "Together these used 37 vCPU-hours."]}}